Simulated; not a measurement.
{"formula": "NaCoZr2F11", "space_group": "C2/m", "property": "relaxed structure and formation energy", "method": {"name": "r²SCAN+U (U = 2.3 eV on Co)", "program": "dft", "known_error": "On oxides and halides with a U in our tests, it missed measured formation enthalpies by 0.03 eV per atom and volumes by 1% on average. Its competing phases and elements may have used any of our builds. Put on one zero, their energies agreed within 0.13 meV per atom in nine of ten, but about one magnetic run in fifty ended in another state."}, "notes": ["The hull is built from a list of measured and predicted phases of these elements, in the same method. Most of those were relaxed by a learned potential and then loosely by DFT, which in a few left the potential's cell as it was.", "The energies of the metals with a U, and of O₂, F₂ and Cl₂, each have a shift that is fitted to measured formation enthalpies.", "In our tests on fluorides of Cr and Co, the method favoured the metal's higher valence by about 0.2 eV per metal atom, which bears on the energy above the hull.", "A label such as F1 counts that element's sites, in the structure's order.", "The formation energy is relative to bcc Na, Co's fitted energy, ω-Zr (not its usual form) and F₂'s fitted energy.", "Our list of phases has no other structure of this formula, so none was compared.", "Its gap is called direct or indirect in the zone of the magnetic cell, which is twice as large as the crystal's primitive cell and folds its bands.", "In our tests on five chlorides and bromides, the gap in r²SCAN with a U was up to 1.5 eV too narrow. We have tested no fluoride, whose gap may be several eV too narrow.", "r²SCAN+U can choose the wrong magnetic order, or give one to a crystal that really has none."], "caution": "Some of these results are doubtful; see the notes after them.", "structure": {"cell": {"a": 9.134, "b": 6.704, "c": 7.792, "beta": 116.32}, "sites": [["Na", "2a", 0, 0, 0], ["Co", "2c", 0, 0, 0.5], ["Zr", "4i", 0.4943, 0, 0.7646], ["F", "2d", 0, 0.5, 0.5], ["F", "4g", 0, 0.328, 0], ["F", "4i", 0.2467, 0, 0.6502], ["F", "4i", 0.2672, 0, 0.1078], ["F", "8j", 0.0167, 0.2039, 0.3109]], "relaxed_in": "r²SCAN+U (U = 2.3 eV on Co)", "before_relaxation": {"source": "a measured one from the Crystallography Open Database", "space_group": "C2/m", "cell": {"a": 9.037, "b": 6.7, "c": 7.725, "beta": 116.26}, "sites": [["Na", "2a", 0, 0, 0], ["Co", "2c", 0, 0, 0.5], ["Zr", "4i", 0.4951, 0, 0.7643], ["F", "2d", 0, 0.5, 0.5], ["F", "4g", 0, 0.3292, 0], ["F", "4i", 0.2479, 0, 0.6494], ["F", "4i", 0.2668, 0, 0.1095], ["F", "8j", 0.0154, 0.2066, 0.3124]]}}, "values": {"formation_energy_eV_per_atom": -3.602, "energy_above_hull_meV_per_atom": 6, "band_gap_eV": 4.05, "gap_is_direct": false, "least_direct_gap_eV": 4.06, "density_g_per_cm3": 3.68, "volume_Å3_per_atom": 14.26, "magnetic_order": "antiferromagnetic", "kind_of_order_is_decided_in_this_method": false, "net_moment_μB_per_formula_unit": 0.0, "dimensions_of_bonding": 3, "is_polar": false, "nearest_neighbours_Å": {"Zr–F": 1.95, "Co–F": 2.03, "Na–F": 2.2}, "neighbours": {"Na": "8 F (4 at 2.20 and 4 at 2.73 Å) [distorted NaF₈ hexagonal bipyramid]", "Co": "6 F (2 at 2.03 and 4 at 2.06 Å) [CoF₆ octahedron, angles 83 to 97°]", "Zr": "7 F at 1.95 to 2.15 Å [ZrF₇ pentagonal bipyramid]", "F1": "2 Zr at 2.09 Å (180° apart)", "F2": "2 Zr at 2.15 Å and 1 Na at 2.20 Å", "F3": "1 Co at 2.03 Å and 1 Zr at 2.03 Å (Co–F–Zr 172°)", "F4": "1 Zr at 1.95 Å and 1 Na at 2.20 Å", "F5": "1 Zr at 2.06 Å, 1 Co at 2.06 Å (Zr–F–Co 146°) and 1 Na at 2.73 Å"}, "shortest_distances_of_other_pairs_Å": {"Zr–Zr": 3.62, "Na–Zr": 3.81, "Na–Co": 3.9, "Co–Zr": 3.95}, "lowest_mixture_of_other_formulas": [{"formula": "Na7Zr6F31", "space_group": "R3", "share_of_atoms": 0.419, "formation_energy_eV_per_atom": -3.789, "structure_is_from": "the Materials Project"}, {"formula": "ZrF4", "space_group": "P2_1/c", "share_of_atoms": 0.381, "formation_energy_eV_per_atom": -4.062, "structure_is_from": "the Materials Project"}, {"formula": "CoF2", "space_group": "P4_2/mnm", "share_of_atoms": 0.2, "formation_energy_eV_per_atom": -2.363, "structure_is_from": "the Materials Project"}], "energy_above_that_mixture_meV_per_atom": 6}, "measured": ["Measured at 293 K: a = 9.037 Å, b = 6.700 Å, c = 7.725 Å and β = 116.26° (Kettani et al., Acta Crystallographica C, 1995; COD 2004077). The relaxed volume is 2.0% larger. In the measured cell, the relaxed fractional coordinates put every atom within 0.03 Å of its measured place.", "Measured: volume 13.98 Å³/atom (293 K, diffraction)."], "notes_on_the_results": {"notes": ["A learned potential took the relaxation's first steps, and DFT finished it. Its relaxation looked for no distortion of lower symmetry, except any that an order of spins or orbitals brings. A separate calculation of its harmonic phonons, in the same method, gave an imaginary mode. That may mean that the crystal would distort at 0 K, but in a metal or a magnet it can also be only an error of that calculation. These values are for the structure as given.", "The lowest orders that were compared lie within 1 meV per magnetic atom of each other, so in this method the crystal would order only below about 10 K, if at all, unless other pairs of spins couple more strongly.", "Through its 8 F, Na shares edges with 2 Co and 4 Zr, and corners with 2 Zr. Through its 6 F, Co shares edges with 2 Na, and corners with 6 Zr. Through its 7 F, Zr shares edges with 2 Na and 1 Zr, and corners with 1 Na, 3 Co and 1 Zr.", "The relaxed crystal is itself among the listed phases, one from the Materials Project, and the Materials Project or the COD lists a sample in its space group.", "The magnetic order is undecided, since the lowest states are too close to rank with confidence.", "The gap depends on the order: in r²SCAN+U and on the same k-points, another state, with a net moment of 3.0 μB per formula unit, has a gap that is 0.06 eV narrower.", "Occupations of the d shells' natural orbitals, out of 1 for each spin, with U = 2.3 eV on Co: Co, majority 1.00 × 4, 0.99 and minority 1.00 × 2, 0.08 × 2, 0.03.", "The electrons with a U may settle in several states, and this is the lowest that a search found in this cell."]}, "run_times": {"relaxation_and_ground_state": ["r²SCAN+U single point, 8 runs (15 atoms): from 10 s (48 k-points, light settings) to 19 s (48 k-points, spin-polarised) on 4 vCPUs (AMD EPYC), summing to 2.0 min.", "r²SCAN+U single point, 10 runs (spin-polarised): from 8 s (30 atoms, 12 k-points, light settings) to 42 s (30 atoms, 96 k-points) on 16 vCPUs (AMD EPYC), summing to 2.5 min.", "r²SCAN+U search for the lowest filling of the orbitals, 2 runs (spin-polarised, light settings): 21 s (30 atoms, 6 k-points) and 75 s (15 atoms, 12 k-points) on 4 vCPUs (AMD EPYC).", "r²SCAN+U relaxation (15 atoms, 48 k-points, spin-polarised, 6 steps): 17 s on 16 vCPUs (AMD EPYC).", "r²SCAN+U single point with band energies, 2 runs (30 atoms, 96 k-points, spin-polarised): 41 s (bands at 83 k-points) and 61 s (bands at 114 k-points) on 16 vCPUs (AMD EPYC).", "Together these used 87 vCPU-minutes."]}}